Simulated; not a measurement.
{"formula": "NaRu2(P2O7)2", "space_group": "P-1", "property": "a calculation that gave no result", "of": {"calculation": "a sum over the Fermi surface"}, "method": {"name": "a sum over the Fermi surface, for the crystal as relaxed in r²SCAN", "program": "dft"}, "notes": ["The remaining notes are on the crystal's structure and ground state.", "Without a U, r²SCAN can turn an insulating oxide or halide with moments into a metal.", "r²SCAN can give a metal moments that are too large, or that the real one lacks, and can choose the wrong order."], "caution": "The crystal's structure or ground state is in some doubt; see the notes after the results.", "structure": {"cell": {"a": 4.797, "b": 7.027, "c": 7.914, "alpha": 91, "beta": 92.28, "gamma": 106.51}, "sites": [["Na", "1a", 0, 0, 0], ["Ru", "1b", 0, 0, 0.5], ["Ru", "1e", 0.5, 0.5, 0], ["P", "2i", 0.0298, 0.6259, 0.7562], ["P", "2i", 0.3797, 0.7667, 0.3002], ["O", "2i", 0.1161, 0.8046, 0.6487], ["O", "2i", 0.1187, 0.3329, 0.0844], ["O", "2i", 0.1812, 0.9031, 0.2987], ["O", "2i", 0.1958, 0.5484, 0.3506], ["O", "2i", 0.2971, 0.5563, 0.7955], ["O", "2i", 0.3796, 0.1873, 0.5622], ["O", "2i", 0.4811, 0.7565, 0.12]], "relaxed_in": "r²SCAN", "starting_structure": "a calculated one from the Alexandria database"}, "ground_state": {"method": "r²SCAN", "program": "dft", "energy_above_hull_meV_per_atom": 0, "magnetic_order": "ferromagnetic"}, "notes_on_the_results": {"notes": ["The sums over the Fermi surface didn't settle. Its pockets are too small for the densest k-meshes that were used.", "The remaining notes are on the crystal's structure and ground state.", "The crystal's relaxation began in space group P1 with 21 atoms in the primitive cell, and ended within 0.03 Å of the higher symmetry of space group P-1.", "The ground state leaves out spin–orbit coupling, which is strong on Ru, and can change or remove the moments, and with them the order and any gap."]}, "run_times": {"this_calculation": ["r²SCAN single point with band energies, 22 runs (21 atoms, 384 k-points, spin-polarised): from 73 s (bands at 163 k-points) to 8.7 min (bands at 722 k-points) on 16 vCPUs, summing to 71 min.", "BoltzTraP2, band interpolation and Boltzmann transport, 3 runs (21 atoms, 4 bands): from 2 s (163 irreducible k-points) to 6 s (1,171 irreducible k-points) on 4 vCPUs (Intel Xeon), summing to 11 s.", "BoltzTraP2, band interpolation and Boltzmann transport, 2 runs (21 atoms, 4 bands): 27 s (3,459 irreducible k-points) and 3.2 min (9,388 irreducible k-points) on 32 vCPUs.", "Together these used 21 vCPU-hours."]}}